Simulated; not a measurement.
{"material": "YB₂ on Ge(001)", "family": "metallic compounds on silicon and germanium", "design": {"semiconductor": "Ge", "face": "(001)", "contact": "YB2"}, "name": "YB₂ on Ge(001)", "semiconductor": "Ge", "semiconductor_face": "(001)", "contact": "YB2", "contact_structure": "relaxed from COD 1510853", "contact_space_group": "P6/mmm", "spin": "none, so any magnetic order is left out", "terminating_element": null, "segregated_element": null, "method": "Periodic cells of alternating semiconductor and contact, each with two interfaces and its own orientation of the contact, which takes the strain. The learned potential PET-MAD chose each cell's endings and arrangement. Our DFT code then relaxed all but the semiconductor's middle in r²SCAN (PAW, 480 eV). A barrier joins r²SCAN's Fermi level to the bulk's HSE06 band edges through the electrostatic potential in that middle, with spin–orbit coupling in the valence edge. It and the interface energy are means of the cell's two interfaces. The interface energy is against the bulk semiconductor and the strained contact, whose strain energy is the learned potential's, at the chemical potentials given, which are in the middle of any range that is left free, and against the pure element for any added atoms. That with no reservoir has each cell at the potentials that favour it least, of those that the two crystals allow. A relaxation has settled once its forces are under 0.12 eV/Å and the next step promises under 0.03 eV, or once they are under 0.35 eV/Å and two steps have gained under 0.03 eV.", "check_against_measurements": {"summary": "This method failed its comparison with measurements on such contacts. Against published barriers of 12 compound contacts on Si and Ge, half of them sputtered nitrides and most with one reading, it was 0.30 eV off (root mean square). The difference between two contacts was 0.36 eV off, which is worse than the 0.26 eV of predicting none, and had the right sign in only 7 of 18 pairs that differ by 0.2 eV or more. Three of the nitrides, including the worst miss, had an amorphous layer at the interface, which the calculation lacks, but it fails without them too. SiGe and interface energies are unchecked. So these values are this method's, and aren't known to be a real contact's.", "properties": {}}, "known_limit": "In the comparison with measurements, six of the seven contacts on Ge whose electron barriers were calculated under 0.35 eV measure 0.49 to 0.60 eV. So a low calculated electron barrier on Ge, or a high one for holes, is probably not a real contact's.", "notes": ["with one cell, the barrier is that of the arrangement found, and another search could give a different one", "every interface is clean and at 0 K; the search lets the outer 3 to 4 Å of each crystal mix, which for a reactive metal can take up most or all of the contact, as that may be only 11 Å thick", "the search is short and can miss the lowest arrangement, and the barriers have no image lowering or band bending", "the k-mesh is shifted to leave out the zone's centre, so states at a band's very edge aren't sampled; a negative barrier means that the Fermi level lies in the band, and its size is rough", "VASP supplied the band edges' small steps from the k-mesh to the true extrema, and the spin–orbit shift"], "caution": "Some of these results are doubtful; see the notes after them.", "electron_barrier_eV": 0.15, "hole_barrier_eV": 0.5, "hse06_band_gap_eV": 0.65, "interface_energy_J_per_m2": 0.42, "interface_energy_with_no_reservoir_J_per_m2": 1.86, "values_are": "means over the cells", "cells_without_a_result": 0, "barrier_standard_error_eV": 0.14, "barrier_standard_error_is": "from the 0.14 eV by which such a contact's cells usually scatter", "chemical_potentials_against_the_elements_eV": {"Ge": 0.0, "Y": -0.96, "B": -0.48}, "cells": [{"contact_face": "(0001)", "contact_strains_percent": [3.2, -0.7], "area_angstrom2": 48.3, "formula": "B30Ge45Y24", "electron_barrier_eV": 0.15, "hole_barrier_eV": 0.5, "interface_energy_J_per_m2": 0.42, "k_mesh": [6, 4, 1], "largest_force_eV_per_angstrom": 0.09, "relaxation_settled": true, "thickest_mixed_layer_angstrom": 1.3, "contact_atoms": 54, "contact_atoms_over_3.6_angstrom_from_the_semiconductors": 40, "structure_from_the_learned_potential": {"lattice_angstrom": [[4.013, 4.013, 0.0], [-8.027, 4.013, 0.0], [4.477, -0.432, 37.781]], "species": ["B", "B", "B", "B", "B", "B", "B", "B", "B", "B", "Y", "Y", "Y", "Y", "Y", "Ge", "Ge", "Ge", "Y", "Y", "Ge", "Ge", "Ge", "Ge", "Ge", "Ge", "Ge", "Ge", "Ge", "Ge", "Ge", "Ge", "Ge", "Ge", "Ge", "Ge", "Ge", "Ge", "Ge", "Ge", "Ge", "Ge", "Ge", "Ge", "Ge", "Ge", "Ge", "Ge", "Ge", "Ge", "Ge", "Ge", "Ge", "Ge", "Ge", "Ge", "Ge", "Ge", "Ge", "Y", "Y", "Ge", "Ge", "Ge", "Y", "Y", "Y", "Y", "Y", "B", "B", "B", "B", "B", "B", "B", "B", "B", "B", "Y", "Y", "Y", "Y", "Y", "B", "B", "B", "B", "B", "B", "B", "B", "B", "B", "Y", "Y", "Y", "Y", "Y"], "cartesian_positions_angstrom": [[-2.896, 3.559, -15.058], [-4.208, 2.259, -15.06], [-2.094, 6.79, -15.053], [-3.415, 5.441, -15.046], [0.336, 4.311, -15.026], [-0.981, 3.015, -15.018], [-6.63, 4.656, -15.01], [2.178, 3.812, -15.005], [-5.342, 5.96, -14.995], [-0.482, 1.153, -14.996], [-1.547, 4.938, -13.292], [-3.961, 7.292, -13.219], [-2.374, 1.695, -13.198], [-4.716, 4.066, -13.159], [0.829, 2.473, -12.976], [-2.471, 3.673, -10.954], [2.512, 4.054, -10.918], [-6.485, 4.092, -10.869], [-0.329, 5.486, -10.017], [-4.19, 5.688, -9.695], [-2.012, 3.208, -8.555], [-6.06, 3.438, -8.532], [2.173, 4.599, -8.531], [0.054, 4.001, -7.232], [-3.998, 3.948, -7.16], [-7.973, 4.004, -7.092], [-4.034, 5.99, -5.691], [0.049, 2.033, -5.707], [-0.03, 5.976, -5.697], [-2.007, 2.007, -4.257], [-2.007, 6.02, -4.257], [2.007, 2.007, -4.257], [-2.007, 4.013, -2.838], [-6.02, 4.013, -2.838], [2.007, 4.013, -2.838], [0.0, 0.0, -1.419], [0.0, 4.013, -1.419], [-4.013, 4.013, -1.419], [0.0, 2.007, 0.0], [0.0, 6.02, 0.0], [-4.013, 6.02, 0.0], [-2.007, 6.02, 1.419], [2.007, 2.007, 1.419], [-2.007, 2.007, 1.419], [-6.02, 4.013, 2.838], [2.007, 4.013, 2.838], [-2.007, 4.013, 2.838], [0.0, 4.013, 4.257], [-4.013, 4.013, 4.257], [0.0, 0.0, 4.257], [0.024, 6.068, 5.704], [-4.04, 5.998, 5.69], [-0.047, 1.976, 5.699], [-2.013, 6.07, 7.089], [1.946, 2.019, 7.156], [-2.024, 2.059, 7.232], [-6.582, 3.972, 8.529], [-1.415, 4.171, 8.524], [1.213, 4.006, 8.544], [-4.312, 5.825, 9.689], [-0.5, 1.673, 10.012], [-5.917, 3.538, 10.866], [1.695, 3.546, 10.942], [-1.933, 4.508, 10.916], [-3.52, 2.83, 12.971], [-5.938, 5.314, 13.158], [-0.284, 3.639, 13.199], [-2.712, 6.066, 13.223], [-1.051, 0.451, 13.287], [-0.822, 5.533, 14.988], [-4.044, 4.685, 14.989], [-2.176, 4.176, 14.999], [-5.344, 3.396, 15.003], [1.042, 5.033, 15.01], [-1.681, 2.338, 15.017], [-4.56, 6.612, 15.041], [-7.228, 3.922, 15.047], [0.287, 1.803, 15.054], [1.583, 3.118, 15.053], [-3.503, 2.858, 16.961], [-0.294, 3.668, 16.962], [-5.899, 5.266, 16.968], [-2.693, 6.064, 16.96], [-1.086, 0.456, 16.974], [1.064, 5.01, 18.886], [0.264, 1.802, 18.888], [-5.36, 3.401, 18.888], [-2.15, 4.204, 18.888], [-4.554, 6.615, 18.89], [-1.635, 2.318, 18.886], [1.578, 3.119, 18.888], [-4.04, 4.723, 18.887], [-0.832, 5.527, 18.888], [-7.249, 3.919, 18.89], [-3.502, 2.863, 20.821], [-0.287, 3.67, 20.811], [-5.899, 5.263, 20.817], [-2.695, 6.066, 20.821], [-1.083, 0.456, 20.806]]}, "structure_relaxed_in_r2scan": {"lattice_angstrom": [[4.013, 4.013, 0.0], [-8.027, 4.013, 0.0], [4.474, -0.442, 37.746]], "species": ["B", "B", "B", "B", "B", "B", "B", "B", "B", "B", "Y", "Y", "Y", "Y", "Y", "Ge", "Ge", "Ge", "Y", "Y", "Ge", "Ge", "Ge", "Ge", "Ge", "Ge", "Ge", "Ge", "Ge", "Ge", "Ge", "Ge", "Ge", "Ge", "Ge", "Ge", "Ge", "Ge", "Ge", "Ge", "Ge", "Ge", "Ge", "Ge", "Ge", "Ge", "Ge", "Ge", "Ge", "Ge", "Ge", "Ge", "Ge", "Ge", "Ge", "Ge", "Ge", "Ge", "Ge", "Y", "Y", "Ge", "Ge", "Ge", "Y", "Y", "Y", "Y", "Y", "B", "B", "B", "B", "B", "B", "B", "B", "B", "B", "Y", "Y", "Y", "Y", "Y", "B", "B", "B", "B", "B", "B", "B", "B", "B", "B", "Y", "Y", "Y", "Y", "Y"], "cartesian_positions_angstrom": [[-2.896, 3.573, -15.023], [-4.207, 2.269, -15.019], [-2.099, 6.807, -15.022], [-3.425, 5.464, -15.015], [0.335, 4.327, -14.996], [-0.975, 3.038, -14.995], [-6.622, 4.657, -14.989], [2.181, 3.825, -14.981], [-5.329, 5.969, -14.974], [-0.477, 1.158, -14.979], [-1.566, 4.952, -13.271], [-3.954, 7.316, -13.182], [-2.357, 1.719, -13.201], [-4.717, 4.078, -13.158], [0.844, 2.475, -13.022], [-2.563, 3.686, -10.94], [2.36, 4.079, -10.932], [-6.415, 4.017, -10.822], [-0.351, 5.48, -10.039], [-4.295, 5.804, -9.673], [-2.035, 3.193, -8.583], [-6.032, 3.4, -8.489], [2.156, 4.571, -8.509], [0.044, 4.014, -7.227], [-3.966, 3.938, -7.154], [-7.953, 4.006, -7.066], [-4.031, 5.98, -5.678], [0.033, 2.042, -5.699], [-0.016, 5.977, -5.683], [-2.007, 2.007, -4.257], [-2.007, 6.02, -4.257], [2.007, 2.007, -4.257], [-2.007, 4.013, -2.838], [-6.02, 4.013, -2.838], [2.007, 4.013, -2.838], [0.0, 0.0, -1.419], [0.0, 4.013, -1.419], [-4.013, 4.013, -1.419], [0.0, 2.007, 0.0], [0.0, 6.02, 0.0], [-4.013, 6.02, 0.0], [-2.007, 6.02, 1.419], [2.007, 2.007, 1.419], [-2.007, 2.007, 1.419], [-6.02, 4.013, 2.838], [2.007, 4.013, 2.838], [-2.007, 4.013, 2.838], [0.0, 4.013, 4.257], [-4.013, 4.013, 4.257], [0.0, 0.0, 4.257], [0.039, 6.051, 5.697], [-4.044, 6.001, 5.676], [-0.036, 1.989, 5.682], [-2.007, 6.079, 7.069], [1.944, 2.04, 7.154], [-2.0, 2.039, 7.229], [-6.612, 3.989, 8.489], [-1.455, 4.151, 8.517], [1.204, 3.972, 8.579], [-4.226, 5.758, 9.688], [-0.509, 1.664, 10.044], [-5.984, 3.616, 10.82], [1.699, 3.481, 10.949], [-1.931, 4.37, 10.939], [-3.526, 2.856, 13.025], [-5.932, 5.31, 13.163], [-0.27, 3.662, 13.213], [-2.697, 6.081, 13.19], [-1.053, 0.448, 13.274], [-0.828, 5.542, 14.99], [-4.042, 4.706, 14.979], [-2.174, 4.187, 14.988], [-5.356, 3.41, 14.993], [1.052, 5.045, 15.0], [-1.674, 2.343, 15.005], [-4.549, 6.609, 15.02], [-7.221, 3.923, 15.029], [0.284, 1.811, 15.026], [1.588, 3.123, 15.028], [-3.499, 2.859, 16.964], [-0.293, 3.674, 16.962], [-5.899, 5.274, 16.968], [-2.694, 6.067, 16.958], [-1.08, 0.46, 16.971], [1.062, 5.014, 18.878], [0.263, 1.808, 18.879], [-5.36, 3.404, 18.878], [-2.153, 4.21, 18.876], [-4.554, 6.62, 18.877], [-1.636, 2.321, 18.876], [1.576, 3.121, 18.878], [-4.039, 4.72, 18.878], [-0.835, 5.53, 18.878], [-7.248, 3.92, 18.878], [-3.505, 2.862, 20.796], [-0.284, 3.67, 20.787], [-5.895, 5.264, 20.796], [-2.7, 6.07, 20.79], [-1.085, 0.461, 20.784]]}}], "notes_on_the_results": {"notes": ["at electron barriers under 0.28 eV the Fermi level is inside r²SCAN's own conduction band, whose electrons may hold the barrier up", "the search could add or remove atoms at the chemical potentials given, as if from a reservoir, and the interface energy includes what that gained; had the two crystals been their only source, with pure elements left over, the same cells would give 1.86 J/m², or less if those elements reacted in turn"]}, "run_times": ["structure search with the learned potential PET-MAD, 2 runs (99 to 168 atoms): 727 to 1,013 s each on 16 vCPUs (AMD EPYC).", "r²SCAN relaxation in our DFT code (99 atoms): 155 s on 16 vCPUs (AMD EPYC).", "r²SCAN single point in our DFT code (99 atoms): 427 s on 16 vCPUs (AMD EPYC)."]}